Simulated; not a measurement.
{"film": "amorphous In–Ga–Zn oxide (In:Ga:Zn = 1:3:2)", "defect": "one H in an oxygen vacancy", "method": "Plane-wave PAW DFT in VASP 6.6.1, with the potentials In_d, Ga_d_GW, Zn, O and H, at 450 eV, in a periodic amorphous cell of about 72 metal atoms, made self-consistent at the one k-point (¼, ¼, ¼). Each run begins with a rough one in PBEsol, which in a charged cell gives a BRMIX warning, as it starts from neutral atoms. Every run is a single point at a structure that r²SCAN relaxed in our DFT code, in a cell that a learned potential had quenched. A defect's structure is a minimum from a search about one site. It needn't be the lowest there, nor its charge the stable one. The cell has one defect for about 100 O, and a uniform background cancels any charge. Its O are matched to the perfect film's by the least movement, which also names any vacant site, and a distance from the defect is from the nearest of that site and its H. r²SCAN and LAK are meta-GGAs, and HSE06 is a screened hybrid. A shift is a core electron's binding energy, as XPS sees it, less its element's mean in the perfect cell. An initial-state shift has no hole, and is that of the depth of r²SCAN's 1s level, for the metals too. A shift with the hole comes from the cost in total energy of taking an electron from one atom's O 1s, In 3d, Ga 2p or Zn 2p shell and out of the cell, while the valence electrons relax, without spin, and the atoms and the other core electrons are held. That cost less the 1s level's depth is set against its mean over eight O, or two atoms of that metal, drawn at random from the perfect cell, and the difference is added to the initial-state shift. A defect's cell is aligned with the perfect one on the levels of the half of the atoms that lie furthest from the defect. The atoms described are any hydroxyl's O, the nearest metal to any H on metal and, where electrons are trapped, the nearby metal or pair of metals whose spheres gain most s electrons in r²SCAN. Beside an H, those must also match the metals that hold the electrons in our DFT code. If that leaves no O or no metal, the most changed one is added, which is that within 4 Å whose 1s level the defect moves most, up or down. In, Ga and Zn count as bonded to O within 2.65, 2.35 and 2.5 Å, and to H within 2.45, 2.2 and 2.25, and H to O within 1.3.", "film's_making": "The film is modelled by 8 cubic, periodic and stoichiometric cells of 168 atoms, with no surface and no hydrogen of their own. A learned potential cooled each from a melt, at 10 K/ps from 1,900 to 700 K, at no pressure. r²SCAN relaxed the cells to zero pressure, though a cube keeps a shear stress of about 1 GPa, and aged them: it put a vacancy (neutral, and +2) or a proton at each O, or a hydride beside each metal atom, relaxed, undid that and relaxed again, and kept any form that was over 0.04 eV lower with no O–O or metal–metal bond. A wider search can still find lower ones. A sputtered or ALD film isn't made so, and its structure may differ.", "known_errors": "An initial-state shift can have the wrong sign beside a defect: in our first 450 or so defects, r²SCAN's hole added 0.4 to 1.0 eV at a hydroxyl, and took 0.3 to 1.0 eV from a metal with trapped electrons, 0.2 ± 0.1 from a hydride's metal and 0.1 ± 0.2 from an O beside a vacancy. Beside a charged defect that was alone, with no free carriers, the shifts would be roughly 0.2 eV higher for each positive charge and lower for each negative one, which can be 100% of them, and that isn't added. The few drawn atoms leave the zero of the shifts with a hole unsure by about 0.04 eV, or 8% of a shift of 0.5 eV. In five defects' cells, a cutoff of 600 eV or four k-points moved r²SCAN's shifts by at most 0.01 eV, or 2% of their mean size. Between gases, such shifts were within about 5% of those of PySCF with all electrons, though each metal had only two or three gases. No larger cell was tried, and no second code has repeated a film.", "lab_check": "Against hydroxyls' measured O 1s shifts in eight crystalline hydroxides and oxyhydroxides, r²SCAN's were 14% (0.16 eV) off on average, mostly too small, which passes our bar of 25%. LAK's and HSE06's were 12% off. In amorphous InGaZnO₄, ZnGa₂O₄ and ZnAl₂O₄, seven separations of O 1s from a metal's line, less the same in that metal's own oxide, were 92% (0.23 eV) off in r²SCAN, which misses that bar, though the sources themselves scatter by 0.1 to 0.3 eV. The shifts of metal–metal bonds in GaSe and InSe had the right sign and were 33% too small, but are too few for a test. No shift at a vacancy or a hydride was checked.", "series": "XPS shifts: single H atoms in oxygen vacancies in amorphous In–Ga–Zn oxide (In:Ga:Zn = 1:3:2)", "cell": {"name": "cell 4, site 126", "atoms_with_no_defect": "In12 Ga36 Zn24 O96", "side_Å": 12.92, "film's_density_g/cm³": 5.48}, "charge": "−1", "hydrogen_is": "H on metal", "metals_about_the_vacant_site_in_the_perfect_film": "InGaZn2", "atoms_within_4_Å_of_the_defect_or_described_below,_by_their_numbers_in_this_cell,_xyz_in_Å": "the vacant site: -0.84 -0.07 0.50; H 167: 0.00 0.00 0.00; Ga 37: -1.44 -0.64 -0.81; Zn 67: 0.80 -0.57 1.30; O 76: -1.73 -1.78 0.85; O 93: -2.37 1.08 -0.04; O 133: -0.70 1.71 2.24; O 90: 1.25 2.08 -0.67; Zn 64: -2.90 -0.79 1.94; O 98: -0.36 -2.09 -1.56; In 10: -0.62 2.65 0.22; O 139: 2.02 -1.83 0.37; O 127: -1.42 0.59 -2.32; Ga 12: 1.43 -2.12 -1.38; O 163: 2.08 0.96 2.00; O 138: 0.53 -1.71 2.84; O 149: -3.06 -1.43 -1.55; O 158: 2.36 -0.79 -2.26; Ga 43: 2.64 2.04 0.50; Ga 23: -3.77 1.93 0.88; Zn 55: -2.15 1.39 3.51; Zn 51: -2.03 -3.41 -0.17; O 162: -3.73 0.92 2.44; Zn 63: -0.33 -3.28 2.14; Ga 39: 0.84 1.76 3.18; O 84: -2.10 -0.69 3.91; In 11: -3.29 1.56 -2.06; Ga 44: -0.30 -1.01 4.31; Zn 71: -2.51 4.23 -0.29", "about_this_form": ["In r²SCAN this form's highest filled level lies over the conduction edge or within 0.3 eV of it, so in a larger cell the band may take its electrons.", "Its H is bonded as at charge +1, and metals nearby trap the two further electrons. Except in Ga-rich films with no In, such forms nearly always lie over their site's form at +1 in HSE06, even with the Fermi level at the conduction edge."], "atoms": [{"line": "O 1s of atom 93", "is": "the most changed O within 4 Å", "neighbours_(and_how_many_O_each_metal_has)": "Ga at 1.88 Å (5 O), Ga at 2.10 Å (5 O), In at 2.27 Å (6 O), In at 2.36 Å (4 O)", "from_the_defect_Å": 1.99, "in_the_perfect_film": "Ga at 1.89 Å (4 O), Zn at 1.97 Å (4 O), In at 2.04 Å (5 O), In at 2.30 Å (6 O)", "moved_from_there_Å": 1.4, "initial-state_shift_in_r²SCAN_eV": -0.61, "of_which_the_change_from_the_perfect_film_eV": -0.99, "shift_with_the_hole_eV": {"r²SCAN": -1.13, "LAK": -1.19, "HSE06": -1.21}}, {"line": "Zn 2p of atom 67", "is": "the nearest metal to an H on metal", "neighbours": "O at 1.94, 1.98 and 2.11 Å; H at 1.63 Å; nearest metal Ga at 3.00 Å", "from_the_defect_Å": 1.63, "in_the_perfect_film": "O at 1.92, 1.93, 2.00 and 2.06 Å; nearest metal Ga at 3.06 Å", "moved_from_there_Å": 0.14, "initial-state_shift_in_r²SCAN_eV": 0.46, "of_which_the_change_from_the_perfect_film_eV": 0.17, "shift_with_the_hole_eV": {"r²SCAN": 0.09, "LAK": 0.07, "HSE06": 0.08}}, {"line": "In 3d of atom 10", "is": "a metal with a share of the trapped electrons", "neighbours": "O at 2.15, 2.22, 2.23 and 2.36 Å; nearest metal Zn at 2.52 Å", "from_the_defect_Å": 2.73, "in_the_perfect_film": "O at 2.04, 2.09, 2.09, 2.19 and 2.27 Å; nearest metal Ga at 3.10 Å", "moved_from_there_Å": 0.59, "s_electrons_gained_in_r²SCAN": 0.15, "initial-state_shift_in_r²SCAN_eV": -0.25, "of_which_the_change_from_the_perfect_film_eV": -0.43, "shift_with_the_hole_eV": {"r²SCAN": -0.79, "LAK": -0.78, "HSE06": -0.9}}, {"line": "Zn 2p of atom 71", "is": "a metal with a share of the trapped electrons", "neighbours": "O at 1.92, 2.04 and 2.10 Å; nearest metal In at 2.52 Å", "from_the_defect_Å": 4.68, "in_the_perfect_film": "O at 1.85, 1.94, 1.97 and 2.04 Å; nearest metal Ga at 2.65 Å", "moved_from_there_Å": 0.45, "s_electrons_gained_in_r²SCAN": 0.09, "initial-state_shift_in_r²SCAN_eV": 0.49, "of_which_the_change_from_the_perfect_film_eV": 0.01, "shift_with_the_hole_eV": {"r²SCAN": -0.36, "LAK": -0.44, "HSE06": -0.43}}], "other_atoms_within_4_Å": {"columns": "the atom (and its neighbours), its distance from the defect in Å, its initial-state shift in r²SCAN, and the change in that from the perfect film, in eV", "rows": ["Ga 37 (5 O and 1 H, was 4 O) 1.55 -0.33 -0.36", "O 76 (GaZn3) 1.96 -0.53 -0.10", "O 133 (InGaZn) 2.50 -0.28 -0.11", "O 90 (InGaZn) 2.52 -0.47 -0.55", "Zn 64 (4 O) 2.62 0.25 -0.19", "O 98 (Ga2Zn) 2.63 -0.35 -0.70", "O 139 (Ga2Zn) 2.75 0.19 -0.23", "O 127 (InGa2) 2.78 -0.82 -0.84", "Ga 12 (4 O) 2.91 -0.15 -0.24", "O 163 (Ga2Zn2) 3.04 0.60 -0.15", "O 138 (GaZn2) 3.17 -0.07 0.07", "O 149 (Ga2Zn) 3.31 -0.65 -0.64", "O 158 (Ga2Zn) 3.37 0.20 -0.15", "Ga 43 (4 O) 3.37 -0.08 -0.28", "Ga 23 (5 O, was 4 O) 3.57 0.25 -0.45", "Zn 55 (4 O) 3.59 0.11 -0.04", "Zn 51 (4 O) 3.61 -0.13 -0.26", "O 162 (GaZn3) 3.62 -0.05 -0.46", "Zn 63 (4 O) 3.64 0.48 0.60", "Ga 39 (4 O) 3.66 -0.17 -0.12", "O 84 (InGaZn2) 3.69 0.17 -0.09", "In 11 (6 O) 3.90 0.41 -0.23", "Ga 44 (4 O) 3.96 -0.09 0.00"]}, "initial-state_shifts_in_r²SCAN_of_the_cell's_95_O": {"mean_change_from_the_perfect_film_of_the_13_within_4_Å_eV": -0.38, "greatest_eV": {"here": 0.92, "at_the_same_sites_in_the_perfect_film": 0.98}, "number_over_+0.8_eV": {"here": 2, "at_the_same_sites_in_the_perfect_film": 1}}, "rough_addition_to_the_shifts_beside_the_defect_if_it_were_alone,_with_no_background_or_free_carriers,_as_a_point_charge_in_the_film's_calculated_static_permittivity_eV": -0.23, "mean_seconds_for_one_hole_on_16_vCPUs,_with_the_last_two_starting_from_r²SCAN's_orbitals": {"the start in PBEsol": 310, "r²SCAN": 514, "LAK": 488, "HSE06": 2984}, "run_times": ["r²SCAN ground state, with core levels and field gradients, in VASP, 2 runs (168 atoms): 518 to 820 s each on 16 vCPUs (AMD EPYC, Intel Xeon).", "single points with a core hole in r²SCAN, then LAK, then HSE06, in VASP, 4 runs (168 atoms): 3,658 to 4,673 s each on 16 vCPUs (AMD EPYC, Intel Xeon).", "LAK ground state, with core levels and field gradients, in VASP (168 atoms): 485 s on 16 vCPUs (Intel Xeon).", "HSE06 ground state, with core levels and field gradients, in VASP (168 atoms): 2,770 s on 16 vCPUs (Intel Xeon)."]}